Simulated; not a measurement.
{"formula": "SrGaAlS4", "space_group": "P4/nbm", "property": "point defect", "of": {"defect": "F on S's site"}, "method": {"name": "HSE06 supercell at one k-point, with the atoms held where r²SCAN left them after a search in PBEsol, and corrected for its size", "program": "VASP 6.6.1, with our DFT code for the band gap and the permittivities, and pydefect 0.10.1 for the correction"}, "notes": ["Charges from +1 to −1 were calculated, in a supercell of 56 atoms whose images lie 11.9 Å apart. There, at one mean-value k-point, away from Γ, VASP relaxed twelve defect structures with PBEsol, and then, with r²SCAN, the best at each charge that the defect held. A relaxation stops, often at its first step in the second functional, once it is predicted to gain under 4 meV more in the first or 8 meV in the second, and that gain is counted. One that runs out of steps may have up to 50 meV left. The size correction (after Kumagai and Oba) uses a static permittivity of 7.9 to 9.5 by axis.", "Only the nearest neighbours are listed, so longer bonds may be left out.", "The remaining notes are on the crystal's structure and ground state.", "The gap in r²SCAN is typically 20 to 30% too narrow, by our tests."], "caution": "Some of these results are doubtful; see the notes after them.", "values": {"host_band_gap_eV": 3.74, "stable_charges": [1, -1], "further_charges_may_be_stable": true, "transition_levels": [{"charges": "+1/-1", "above_valence_band_eV": 2.88, "below_conduction_band_eV": 0.86}]}, "structure": {"origin_choice": 2, "cell": {"a": 7.487, "c": 5.948}, "sites": [["Sr", "2a", 0.25, 0.25, 0], ["Ga", "2d", 0.75, 0.25, 0.5], ["Al", "2c", 0.75, 0.25, 0], ["S", "8m", 0.0873, 0.9127, 0.2445]], "relaxed_in": "r²SCAN", "starting_structure": "a calculated one, made by putting other elements into a structure from the Materials Project or the Crystallography Open Database and relaxing it with the learned potential PET-OMat"}, "ground_state": {"method": "r²SCAN", "program": "our DFT code", "energy_above_hull_meV_per_atom": 21, "magnetic_order": "none"}, "notes_on_the_results": {"notes": ["VASP then ran HSE06 on three of the defect's structures and on the perfect cell, with the atoms held. Those are the states that were stable in r²SCAN or might become so, and the hybrid hasn't tested any other charge. The valence-band top is the perfect cell's highest level, moved by r²SCAN's step from its k-point to the true top, and the gap of 3.7 eV is HSE06's by our DFT code.", "As the Fermi level rises through the gap, the defect's charge goes from +1 to −1. (+1/−1) lies 2.88 eV above the valence-band top and 0.86 eV below the conduction-band bottom. It takes more than one electron at once, but there the charge 0 lies 0.04 eV higher, so near that a negative U isn't shown.", "Counting from the valence-band top, the study from r²SCAN's energies, in the same gap, has (+1/0) at 2.80 eV; (0/−1) at 2.89 eV.", "At a charge of +1, it has 1 Al at 1.72 Å and 1 Sr at 2.75 Å, where S had 1 Al at 2.25 Å, 1 Ga at 2.30 Å and 2 Sr at 3.16 Å (of which 1 Sr is now 3.36 Å away and 1 Ga is now 3.73 Å away), and lies 0.7 Å off the site, and one Ga atom has moved 1.2 Å away from the defect's site. At a charge of −1, it has 1 Al at 1.75 Å and 1 Sr at 2.45 Å, where S had 1 Al at 2.25 Å, 1 Ga at 2.30 Å and 2 Sr at 3.16 Å (of which 1 Sr is now 3.43 Å away and 1 Ga is now 2.74 Å away), and lies 1.1 Å off the site.", "HSE06 often makes so wide a gap too narrow, by a few tenths of an eV or, in the widest, by over 2 eV, so levels may lie further from one edge or both than is given, and one just inside the true gap may be missed."], "on_the_method": {"known_error": "Twenty donors' levels were 0.13 eV from measured ones on average, but the eight deeper than 0.1 eV were 0.3 off and the worst 1.2."}}, "run_times": {"this_property": ["Our DFT code, r²SCAN single point (14 atoms, 36 k-points): 10 s on 4 vCPUs (AMD EPYC).", "Our DFT code, HSE06 single point with band energies (14 atoms, 16 k-points, bands at 2 k-points): 41 s on 16 vCPUs (AMD EPYC).", "Our DFT code, r²SCAN single point with band energies (14 atoms, 54 k-points, bands at 4 k-points): 9 s on 4 vCPUs (AMD EPYC).", "Our DFT code, r²SCAN DFPT Γ-point phonons, permittivity and Born charges with their ground state (14 atoms, 36 k-points, further k-points of its own for the field's response): 23 s on 16 vCPUs (AMD EPYC).", "pydefect, finite-size charge corrections, 12 runs: 2 to 4 s each on 4 vCPUs, summing to 32 s.", "Its runs, timed or not, include those on the perfect crystal, and the semilocal search for the defect's structures."]}}